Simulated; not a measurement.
{"formula": "Ta2Ru3Zn", "space_group": "P4/mmm", "property": "vacancy", "of": {"defect": "Ta vacancy", "charge": 0}, "method": {"name": "r²SCAN supercell, relaxed in a fixed cell", "program": "dft", "known_error": "In 25 pure metals the vacancy's energy was 0.3 eV from the measured one on average and up to 1.1 eV off; no alloy or metallic compound was checked, and of magnetic compounds only two oxides, whose O vacancies were 0.3 and 0.9 eV too high."}, "notes": ["The values leave out spin–orbit coupling."], "values": {"formation_energy_with_its_atom_put_in_its_element_eV": null, "element_as": null, "change_of_net_moment_muB": null}, "structure": {"cell": {"a": 3.148, "c": 9.09}, "sites": [["Ta", "2g", 0, 0, 0.1808], ["Ru", "1c", 0.5, 0.5, 0], ["Ru", "2h", 0.5, 0.5, 0.3337], ["Zn", "1b", 0, 0, 0.5]], "relaxed_in": "r²SCAN", "starting_structure": "a calculated one from the Alexandria database"}, "ground_state": {"method": "r²SCAN", "program": "dft", "energy_above_hull_meV_per_atom": 0, "magnetic_order": "none"}, "notes_on_the_results": {"notes": ["Its energy isn't settled. It seems to shift the Fermi level of so small a supercell, which can make its energy far too high. In a supercell of 54 atoms that repeats every 9.4 Å, the calculation gave 2.67 eV for the vacancy, against bcc Ta (space group Im-3m). A lone vacancy's energy in this crystal may be very different, so nothing here counts as a value. A learned potential (PET-OMat) gave DFT its first guess."]}, "run_times": {"this_property": ["The learned potential PET-OMat, relaxations of a supercell with a vacancy (53 atoms, 1 defect position): 24 s on 16 vCPUs (AMD EPYC).", "r²SCAN relaxation in a fixed cell, 3 runs (3×3×3 k-mesh): from 79 s to 2.0 min (both of those: 53 atoms, 5 steps) on 16 vCPUs (Intel Xeon), summing to 5.0 min.", "r²SCAN single point, 7 runs: from 20 s (6 atoms, 1,620 k-points) to 4.9 min (53 atoms, 180 k-points) on 16 vCPUs, summing to 19 min.", "r²SCAN single point (6 atoms, 243 k-points): 14 s on 4 vCPUs (Intel Xeon).", "Together these used 6.6 vCPU-hours.", "Its runs, timed or not, include those on the perfect crystal, but not any shared ones behind its element's energy."]}}